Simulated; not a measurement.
{"formula": "CsYbS2", "space_group": "R-3m", "property": "surface energy and work function", "of": {"face": "(0 0 0 1)", "termination": "half a plane of Cs, with S at 2.55 Å beneath it as cut"}, "method": {"name": "r²SCAN+rVV10 on a slab", "program": "dft", "known_error": "In our r²SCAN tests on four faces of Fe and Ni, work functions were 0.25 to 1.0 eV too low, and Fe's mean surface energy matched measurement; other magnets' are untested."}, "notes": ["The slab was started in the crystal's magnetic order, and no other was tried at the face.", "Its f electrons can settle in other orbitals than the crystal's, which isn't checked directly. In our tests that moved a metal's surface energy by about 0.1 J/m², and made an oxide's far too high.", "The surface stress is rough: in our test on one face of a metal, it went from 0.8 to 1.9 N/m with the mesh and the thickness.", "The moments are sizes, for each element's outermost atoms, however deep those lie. Each is within a sphere whose radius is about 0.4 of its atom's shortest bond, so a change in that bond at the face changes the value by that alone.", "The cut leaves half of one plane on each side, and a face that ends in a whole plane can have very different values.", "The cut breaks 21.3 Cs–S (3.45 Å) bonds per nm², for the two new faces together.", "The slab is bare and stoichiometric. A learned potential (PET-OMat) chose its cut and starting positions, from which r²SCAN+rVV10 relaxed it. A reconstruction may have been missed, and no other thickness was tried.", "The values leave out spin–orbit coupling.", "The remaining notes are on the crystal's structure and ground state.", "r²SCAN binds trivalent Yb too weakly, by about 0.6 eV for each Yb atom beyond its usual error, and divalent YbCl₂ by 0.4, in our tests against measurement. It also puts Yb's filled 4f levels too high, which narrows the gap of a compound of divalent Yb or closes it.", "r²SCAN+rVV10 can give a metal moments that are too large, or that the real one lacks, and can choose the wrong order."], "caution": "The crystal's structure or ground state is in some doubt; see the notes after the results.", "structure": {"cell": {"a": 4.036, "c": 23.775}, "sites": [["Cs", "3a", 0, 0, 0], ["Yb", "3b", 0, 0, 0.5], ["S", "6c", 0, 0, 0.2262]], "relaxed_in": "r²SCAN+rVV10", "starting_structure": "a calculated one from the Materials Project", "slab": {"atoms": 32, "thickness_A": 15.9, "surface_cell": {"a": 6.99, "b": 8.07, "gamma": 90.0}}}, "values": {"surface_energy_J_per_m2": 0.54, "work_function_eV": 1.51, "tensile_surface_stress_averaged_over_directions_N_per_m": 0.3, "outer_atoms_move_out_from_slab_middle_A": {"Cs": -0.3}, "moment_within_spheres_of_topmost_atoms_μB": {"Yb": 0.75}, "their_moment_within_spheres_in_the_crystal_μB": {"Yb": 0.77}}, "ground_state": {"method": "r²SCAN+rVV10", "program": "dft", "energy_above_hull_meV_per_atom": 0, "magnetic_order": "antiferromagnetic"}, "notes_on_the_results": {"notes": ["The remaining notes are on the crystal's structure and ground state.", "With an open 4f shell on Yb, the crystal may really have a gap: in our tests r²SCAN left none in NaYbS₂, to which HSE06 gave 2.2 eV."]}, "run_times": {"this_property": ["The learned potential PET-OMat, first guess at the structure, which DFT may not use (8 atoms): 8 s on 4 vCPUs (AMD EPYC).", "The learned potential PET-OMat, screening and relaxations of candidate slabs, 3 runs (at most 96 atoms): from 26 s (1 face) to 3.9 min (13 faces) on 16 vCPUs (AMD EPYC), summing to 5.2 min.", "r²SCAN+rVV10 relaxation in a fixed cell, 3 runs (32 atoms, spin-polarised, cell with vacuum): from 98 s (20 k-points, 4 steps) to 3.5 min (25 k-points, 8 steps) on 16 vCPUs, summing to 7.1 min.", "r²SCAN+rVV10 single point, 6 runs (spin-polarised): from 72 s (8 atoms, 924 k-points) to 4.1 min (32 atoms, 49 k-points, cell with vacuum) on 16 vCPUs, summing to 14 min.", "Together these used 7.0 vCPU-hours.", "These runs were for 3 cuts of its faces together."]}}